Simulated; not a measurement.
{"series": "CHC(O)CHC(O)O* + O* → CC(O)CHC(O)O* + OH*, on the clean faces of conductors", "what_changes": "the face", "about": "These values are gathered from the members' own records, and the series may have further members that aren't given here. A pair of members is compared in the methods that have both. The methods disagree on it if two put it in opposite orders, each by more than any stated margin, and it's otherwise too close to tell if one is within that margin. Signs are counted likewise. A percentage is null where the mean size is within the margin. Agreement between methods doesn't show that they're right.", "quantities": [{"quantity": "the reaction's energy, in eV", "methods_and_checks": ["Plane-wave PAW DFT. rev-vdW-DF2 made the structures and vibrations, from starts that learned potentials proposed, and r²SCAN+rVV10, optB88-vdW and RPBE are single points on those structures. optB88-vdW is close kin to rev-vdW-DF2, so their agreement shows little, and RPBE has no dispersion, so it binds large fragments too weakly. A star marks what is adsorbed. Each fragment is alone in its cell on a clean face, where a film that grows is crowded and rough. Energies are electronic, with no zero-point energy unless they say so. Against 9 binding energies of H, O and small molecules on Ru, Rh and Ir, derived from measurements, the mean absolute error was 0.33 eV (29% of the mean size) in rev-vdW-DF2, 0.49 (43%) in r²SCAN+rVV10, 0.33 (29%) in optB88-vdW and 0.29 (25%) in RPBE. In rev-vdW-DF2, all of them were too strong. RPBE's error is mostly that of NH₃ and two alkanes, which it binds too weakly or not at all. In rev-vdW-DF2, 7 differences between them of over 0.2 eV (0.61 on average) were 25% off, and 100% had the right sign. So rev-vdW-DF2 missed our pass mark (0.2 eV and 25%, with differences under 50% off and 85% right in sign). Trends between faces are barely tested. No measured case had a halogen, a precursor or a large ligand, or was on Mo or a compound."], "members": [{"member": "Pt(111)", "rev-vdW-DF2": 0.09, "r²SCAN+rVV10": 0.08, "optB88-vdW": 0.14, "RPBE": 0.01}, {"member": "Rh(100)", "rev-vdW-DF2": -0.06, "r²SCAN+rVV10": 0.0, "optB88-vdW": -0.02, "RPBE": -0.37}], "agreement": {"margin": 0.05, "all methods but RPBE": {"on_each_member's_sign": {"agree": 1, "disagree": 0, "too_close_to_tell": 1}, "on_each_pair's_order": {"agree": 1, "disagree": 0}}, "all methods": {"on_each_member's_sign": {"agree": 0, "disagree": 0, "too_close_to_tell": 2}, "on_each_pair's_order": {"agree": 1, "disagree": 0}}, "r²SCAN+rVV10 against rev-vdW-DF2": {"on_each_member's_sign": {"agree": 1, "disagree": 0, "too_close_to_tell": 1}, "on_each_pair's_order": {"agree": 1, "disagree": 0}, "mean_difference": 0.025, "mean_absolute_difference_as_percent_of_the_mean_size": 46.7, "mean_absolute_difference_in_changes_between_members_as_percent_of_their_mean_size": 46.7}, "optB88-vdW against rev-vdW-DF2": {"on_each_member's_sign": {"agree": 1, "disagree": 0, "too_close_to_tell": 1}, "on_each_pair's_order": {"agree": 1, "disagree": 0}, "mean_difference": 0.045, "mean_absolute_difference_as_percent_of_the_mean_size": 60.0, "mean_absolute_difference_in_changes_between_members_as_percent_of_their_mean_size": 6.7}, "RPBE against rev-vdW-DF2": {"on_each_member's_sign": {"agree": 1, "disagree": 0, "too_close_to_tell": 1}, "on_each_pair's_order": {"agree": 1, "disagree": 0}, "mean_difference": -0.195, "mean_absolute_difference_as_percent_of_the_mean_size": 260.0, "mean_absolute_difference_in_changes_between_members_as_percent_of_their_mean_size": 153.3}}}, {"quantity": "the barrier, as the rise from the reactants to the highest of them, the top and the products, in eV", "methods_and_checks": ["Plane-wave PAW DFT. rev-vdW-DF2 made the structures and vibrations, from starts that learned potentials proposed, and r²SCAN+rVV10, optB88-vdW and RPBE are single points on those structures. optB88-vdW is close kin to rev-vdW-DF2, so their agreement shows little, and RPBE has no dispersion, so it binds large fragments too weakly. A star marks what is adsorbed. Each fragment is alone in its cell on a clean face, where a film that grows is crowded and rough. Energies are electronic, with no zero-point energy unless they say so. Against 15 barriers of small molecules on Ru, Rh, Ir and NiAl, derived from measurements (three are those of functionals that match molecular beams, one of them RPBE), the mean absolute error was 0.41 eV (46% of the mean size) in rev-vdW-DF2, 0.50 (55%) in r²SCAN+rVV10, 0.35 (39%) in optB88-vdW and 0.16 (18%) in RPBE. On average rev-vdW-DF2 put the 7 from the gas 0.56 eV (77%) too low, the 5 splittings on the surface 0.29 eV (31%) too low and the 3 recombinations 0.28 eV (22%) too high. In rev-vdW-DF2, 29 differences between them of over 0.2 eV (0.87 on average) were 58% off, and 86% had the right sign. So rev-vdW-DF2 missed our pass mark (0.2 eV and 25%, with differences under 50% off and 85% right in sign). RPBE met it. Trends between faces are barely tested. No measured case had a halogen, a precursor or a large ligand, or was on Mo or a silicide."], "members": [{"member": "Pt(111)", "rev-vdW-DF2": 1.47, "r²SCAN+rVV10": 1.61, "optB88-vdW": 1.51, "RPBE": 1.46}, {"member": "Rh(100)", "rev-vdW-DF2": 1.07, "r²SCAN+rVV10": 1.17, "optB88-vdW": 1.11, "RPBE": 1.09}], "agreement": {"margin": 0.05, "all methods but RPBE": {"on_each_member's_sign": {"agree": 2, "disagree": 0}, "on_each_pair's_order": {"agree": 1, "disagree": 0}}, "all methods": {"on_each_member's_sign": {"agree": 2, "disagree": 0}, "on_each_pair's_order": {"agree": 1, "disagree": 0}}, "r²SCAN+rVV10 against rev-vdW-DF2": {"on_each_member's_sign": {"agree": 2, "disagree": 0}, "on_each_pair's_order": {"agree": 1, "disagree": 0}, "mean_difference": 0.12, "mean_absolute_difference_as_percent_of_the_mean_size": 9.4, "mean_absolute_difference_in_changes_between_members_as_percent_of_their_mean_size": 10.0}, "optB88-vdW against rev-vdW-DF2": {"on_each_member's_sign": {"agree": 2, "disagree": 0}, "on_each_pair's_order": {"agree": 1, "disagree": 0}, "mean_difference": 0.04, "mean_absolute_difference_as_percent_of_the_mean_size": 3.1, "mean_absolute_difference_in_changes_between_members_as_percent_of_their_mean_size": 0.0}, "RPBE against rev-vdW-DF2": {"on_each_member's_sign": {"agree": 2, "disagree": 0}, "on_each_pair's_order": {"agree": 1, "disagree": 0}, "mean_difference": 0.005, "mean_absolute_difference_as_percent_of_the_mean_size": 1.2, "mean_absolute_difference_in_changes_between_members_as_percent_of_their_mean_size": 7.5}}}]}